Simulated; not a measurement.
{"formula": "Ba3LaAu2Ga6", "space_group": "P6/mmm", "property": "electric field gradients and quadrupole couplings", "method": {"name": "r²SCAN", "program": "dft", "known_error": "These runs use's own PAW data, which differ from the ground state's."}, "notes": ["The gradients are for atoms at rest. Vzz is the tensor's principal value of largest size. A coupling is the size of eQVzz/h, for the isotope's tabulated quadrupole moment Q (Stone, IAEA, INDC(NDS)-0833, 2021).", "Spin–orbit coupling is left out, which can move the gradients at and beside Au. In our tests it moved some heavy elements' by next to nothing, and Bi's in Bi₂Se₃ by over half."], "caution": "Some of these results are doubtful; see the notes after them.", "values": {"sites": {"Ba": {"Vzz_1e21_V_per_m2": 10.6, "asymmetry": 0.39, "isotope": "137Ba", "quadrupole_coupling_size_MHz": 60.4, "highest_NQR_line_MHz": 30.9}, "La": {"Vzz_1e21_V_per_m2": -3.75, "asymmetry": 0.0, "isotope": "139La", "quadrupole_coupling_size_MHz": 18.7, "highest_NQR_line_MHz": 4.0}, "Au": {"Vzz_1e21_V_per_m2": 47.1, "asymmetry": 0.0, "Vzz_axis": "along c", "isotope": "197Au", "quadrupole_coupling_size_MHz": 623, "highest_NQR_line_MHz": 311}, "Ga": {"Vzz_1e21_V_per_m2": 1.73, "asymmetry": 0.01, "isotope": "69Ga", "quadrupole_coupling_size_MHz": 7.14, "highest_NQR_line_MHz": 3.57}}}, "structure": {"cell": {"a": 8.954, "c": 4.747}, "sites": [["Ba", "3f", 0.5, 0, 0], ["La", "1a", 0, 0, 0], ["Au", "2d", "1/3", "2/3", 0.5], ["Ga", "6m", 0.1599, 0.3198, 0.5]], "relaxed_in": "r²SCAN", "starting_structure": "a calculated one, made by putting other elements into a structure from the Materials Project or the Crystallography Open Database and relaxing it with the learned potential PET-OMat"}, "ground_state": {"method": "r²SCAN", "program": "dft", "energy_above_hull_meV_per_atom": 60, "magnetic_order": "none"}, "notes_on_the_results": {"notes": ["By Löwdin's projections in the DFT code, Au's d orbitals hold 9.64 electrons, and dxy + dx²−y² − (dxz + dyz)/2 − dz² is −0.04, with z along the axis of Vzz. These counts move charge from anions to cations, so they compare only between sites with like neighbours, and to about 0.03 electron. A positive imbalance makes Vzz more positive, but uneven p orbitals, which aren't counted, often outweigh it.", "The gradient at Au is less sure than the known error says. Those of linear gold(I) were 11 to 38% too small, and those of square-planar gold(III) up to 1.9 mm/s off, most of all where the measured one is near zero.", "At Ba, La and Ga, a coarser mesh of k-points may change the gradient by up to a quarter, or by 0.04 × 10²¹ V/m² where it is small."]}, "run_times": {"this_property": ["r²SCAN single point with electric field gradients (12 atoms, 686 k-points): 87 s on 4 vCPUs (Intel Xeon).", "r²SCAN single point with electric field gradients on a coarser k-mesh as a check (12 atoms, 396 k-points): 26 s on 4 vCPUs (Intel Xeon).", "r²SCAN single point (12 atoms, 396 k-points): 39 s on 4 vCPUs (AMD EPYC).", "Together these used 10 vCPU-minutes."]}}